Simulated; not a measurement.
{"material": "amorphous SiO₂/largely crystalline HfO₂ with an oxide layer of 75% Pm and 25% Eu", "family": "dipole layers between amorphous silica and largely crystalline hafnia", "design": {"dopant": "Eu", "codopant": "Pm", "share": 75}, "added_cations_1e14_per_cm2": {"Eu": 1.81, "Pm": 5.44}, "method": "Learned potentials made this structure. NEP89 quenched the two films, and PET-MAD relaxed them, and then, with every mass set to 25 u, melted the middle of the stack at 5000 K, held it at 3200 K for 4.5 ps, cooled it to 1400 K in 9 ps and then to 100 K, and relaxed it. r²SCAN in VASP at 420 eV (PAW, Γ point, dipole correction) then relaxed it for up to 12 steps, towards 0.12 eV/Å. Atoms tagged 0 stayed where the potentials put them, and those tagged 2 moved as one body. A threshold shift is the vacuum step of a blank, which is the same stack with a layer of HfO₂, less this stack's. The learned potential is poor for open 4f shells, so it melted Y in place of Eu, and only the DFT relaxation tells the two apart. There Eu is trivalent, with its 4f electrons held in the core, so their levels are left out of the gap. The learned potential is poor for open 4f shells, so it melted La in place of Pm, and only the DFT relaxation tells the two apart. There Pm is trivalent, with its 4f electrons held in the core, so their levels are left out of the gap. Our DFT code has no PAW file of Eu, Gd or Yb with 4f in the core, so VASP calculated these cells. The undoped ones are our DFT code's.", "check_against_measurements": "This method missed its check: for six elements, differences between mean shifts were 0.32 V off, where 0.25 was allowed and predicting no change gives 0.44. That supports a large change's direction, and not its size. The other quantities are unchecked. No measured shift was compared for Eu. No measured shift was compared for Pm.", "limits": "There is no silicon channel, gate metal or fixed charge, and the layer was put at the interface by hand. The potentials have no explicit long-range electrostatics. PET-MAD's energies favour large dipoles more than r²SCAN's do, so it probably exaggerates differences between layers. The slab's free faces can set its gap. The melt's height is fixed by an assumed volume for each oxide, which the added thickness mostly repeats.", "note": "This is one small glass. Its step scatters from glass to glass by 0.6 to 1.2 V, depending on the layer, so only the mean of many is a prediction. A state's shares are of its weight inside VASP's PAW spheres, and another division would give other shares.", "caution": "Some of these results are doubtful; see the notes after them.", "zero_of_the_shifts": "The blank only adds HfO₂ to HfO₂, which should shift nothing, yet its vacuum step lies 0.26 ± 0.05 V from that of the stack with no layer, for an unknown cause. So the zero of these shifts is unsure by about that much, and those from the blank were mostly more negative than the measured ones.", "threshold_shift_of_all_cells_V": {"mean": -0.5, "standard_error": 0.063, "cells": 128, "mean_from_the_stack_with_no_layer": -0.236}, "r2SCAN": {"vacuum_step_hafnia_less_silica_eV": 0.153, "slab_gap_eV": 3.768, "highest_filled_state_shares": {"O": 0.95, "Si": 0.0, "Hf": 0.05, "Pm": 0.0, "Eu": 0.0}, "lowest_empty_state_shares": {"O": 0.28, "Si": 0.1, "Hf": 0.05, "Pm": 0.19, "Eu": 0.37}, "threshold_shift_V": -1.746, "largest_force_left_eV_per_angstrom": 0.092, "dopants": {"Eu": {"effective_coordination_number": 5.29, "oxygen_bond_angstrom": 2.298, "share_of_its_oxygens_on_Si": 0.6, "share_of_its_oxygens_on_Hf": 0.4}, "Pm": {"effective_coordination_number": 5.26, "oxygen_bond_angstrom": 2.351, "share_of_its_oxygens_on_Si": 0.54, "share_of_its_oxygens_on_Hf": 0.54}}, "Si_O_Si_bridges": 40, "oxygens_on_one_Si": 16, "O_O_bonds": 0}, "structure_from_the_learned_potentials": {"cell_angstrom": [10.5, 10.5, 30.0], "elements": "O O O Si O O Si O O Si Si Si O O Si Si O Si O Si O Si Si Si O O Si O Si O O O Si Si O O Si O O Si O O Si O O O O O O O O O O Si O Si Si O O Si O O O O O O O O Si O O O O O O O Hf Hf Hf Hf Hf Hf O Hf O Hf O O O O Hf O Hf O O O Hf O O Hf O O O O O O Hf Hf O O O O Hf Hf O O O O O O O O O O Hf O O O O O Hf Hf Hf Hf O Hf O Hf O O O O O Hf O O O O O O Pm Pm O O O O Pm Pm Eu Pm O O Pm Eu", "tags": "10010000100000111011110111110010001010000100001011110011000110000111010121122221211111121222112222112211111121212121211121222121221122221212122111111111111111111111", "positions_angstrom": [[2.488, 9.944, 13.107], [1.394, 6.51, 7.736], [8.62, 4.161, 5.478], [10.298, 7.504, 11.257], [8.257, 10.079, 9.018], [5.277, 7.773, 5.95], [3.845, 8.242, 6.518], [9.301, 0.424, 6.917], [4.732, 8.448, 10.434], [4.896, 7.31, 9.229], [1.675, 0.043, 9.104], [8.517, 4.153, 8.606], [9.757, 8.275, 7.65], [2.667, 0.768, 8.067], [8.389, 9.812, 10.612], [6.679, 1.578, 11.341], [5.576, 0.385, 11.131], [6.628, 7.547, 6.804], [4.808, 5.952, 10.15], [1.905, 0.656, 12.217], [3.879, 2.362, 10.087], [0.927, 0.186, 17.384], [4.367, 3.67, 6.521], [5.672, 9.316, 11.454], [9.72, 9.046, 11.167], [9.114, 3.912, 12.31], [8.384, 5.091, 11.548], [2.707, 5.64, 14.398], [2.022, 5.938, 6.353], [6.277, 7.185, 8.371], [9.235, 6.477, 11.984], [3.202, 4.806, 6.387], [3.911, 0.792, 7.056], [8.727, 9.536, 7.568], [6.47, 2.48, 9.981], [3.847, 7.892, 8.122], [1.892, 6.698, 15.345], [3.892, 2.138, 6.098], [4.679, 3.568, 8.11], [0.535, 7.675, 8.456], [0.061, 2.708, 6.647], [6.719, 2.266, 12.759], [7.195, 4.681, 6.149], [7.486, 8.92, 6.736], [1.434, 8.998, 8.7], [0.747, 5.16, 5.636], [2.656, 8.13, 14.995], [3.81, 9.864, 6.276], [0.002, 6.96, 9.783], [8.165, 0.778, 11.283], [7.207, 8.827, 11.169], [2.789, 2.017, 12.426], [7.202, 4.192, 7.687], [10.064, 4.243, 6.298], [6.848, 5.364, 11.952], [5.248, 5.429, 11.655], [5.148, 2.332, 9.039], [7.341, 6.294, 6.088], [0.371, 0.977, 8.903], [3.266, 3.168, 11.354], [2.063, 0.142, 10.66], [2.702, 7.331, 5.764], [9.688, 4.899, 7.749], [8.979, 2.593, 8.723], [5.714, 4.137, 5.671], [1.153, 7.523, 12.107], [4.578, 3.984, 11.993], [8.365, 4.952, 9.961], [9.943, 1.676, 7.771], [4.82, 6.388, 12.866], [5.21, 1.019, 8.052], [8.618, 9.824, 14.289], [9.976, 0.765, 24.522], [2.118, 7.158, 19.599], [10.012, 4.559, 20.844], [1.227, 3.158, 22.506], [2.979, 4.575, 22.987], [1.227, 1.912, 24.093], [8.233, 7.157, 24.097], [8.178, 8.218, 20.04], [6.479, 4.576, 22.986], [8.399, 3.461, 20.369], [3.334, 3.584, 16.267], [8.237, 9.788, 16.349], [1.872, 6.522, 16.924], [3.537, 2.319, 17.702], [6.472, 9.144, 20.741], [8.238, 8.406, 22.514], [8.104, 4.025, 18.446], [1.228, 5.686, 22.706], [9.98, 9.821, 23.0], [1.23, 8.407, 22.513], [1.275, 3.258, 20.368], [10.043, 7.36, 19.763], [9.983, 8.454, 24.476], [2.978, 8.455, 24.47], [8.228, 1.91, 24.092], [2.976, 3.208, 24.462], [0.016, 9.93, 16.268], [7.631, 6.049, 17.075], [9.977, 3.206, 24.467], [4.728, 0.437, 22.703], [9.792, 9.693, 20.85], [4.838, 6.478, 19.893], [5.057, 3.48, 18.622], [2.893, 4.44, 20.89], [4.634, 8.402, 20.25], [0.706, 6.191, 18.506], [4.73, 5.69, 22.698], [5.995, 6.464, 15.663], [6.476, 3.207, 24.458], [1.019, 4.247, 18.599], [2.976, 9.824, 22.996], [6.805, 2.527, 17.584], [2.983, 6.013, 24.515], [6.64, 4.381, 20.897], [8.23, 0.433, 22.707], [7.366, 6.926, 18.804], [9.639, 5.756, 17.206], [8.39, 9.539, 18.466], [2.978, 0.767, 24.518], [8.274, 7.717, 16.024], [1.226, 0.435, 22.709], [4.726, 3.163, 22.503], [6.478, 9.824, 22.995], [8.096, 1.4, 16.448], [6.48, 6.013, 24.514], [4.493, 9.067, 18.451], [8.234, 3.158, 22.505], [8.231, 5.686, 22.703], [9.436, 0.581, 19.41], [4.776, 4.614, 20.235], [4.727, 1.913, 24.087], [4.731, 7.159, 24.093], [9.979, 6.011, 24.519], [9.98, 4.573, 22.991], [10.068, 2.075, 20.528], [1.23, 7.158, 24.098], [6.904, 4.058, 16.245], [6.481, 8.455, 24.467], [2.505, 2.085, 19.4], [4.729, 8.412, 22.511], [6.476, 0.766, 24.516], [1.19, 8.64, 20.393], [10.39, 3.231, 14.64], [2.982, 9.476, 20.891], [2.377, 0.664, 16.873], [0.005, 1.45, 17.871], [6.361, 9.498, 15.717], [0.868, 9.844, 18.767], [0.754, 4.747, 13.132], [4.222, 9.561, 16.437], [2.07, 4.216, 11.279], [5.177, 1.334, 17.121], [5.27, 8.982, 12.966], [0.428, 6.754, 14.647], [8.85, 1.798, 13.638], [10.048, 3.507, 16.803], [6.835, 7.92, 14.318], [0.33, 9.134, 14.079], [7.728, 1.69, 19.376], [0.38, 0.815, 12.748], [4.838, 4.56, 14.918], [3.25, 7.894, 12.849]]}, "structure_after_r2SCAN": {"cell_angstrom": [10.5, 10.5, 30.0], "elements": "O O O Si O O Si O O Si Si Si O O Si Si O Si O Si O Si Si Si O O Si O Si O O O Si Si O O Si O O Si O O Si O O O O O O O O O O Si O Si Si O O Si O O O O O O O O Si O O O O O O O Hf Hf Hf Hf Hf Hf O Hf O Hf O O O O Hf O Hf O O O Hf O O Hf O O O O O O Hf Hf O O O O Hf Hf O O O O O O O O O O Hf O O O O O Hf Hf Hf Hf O Hf O Hf O O O O O Hf O O O O O O Pm Pm O O O O Pm Pm Eu Pm O O Pm Eu", "tags": "10010000100000111011110111110010001010000100001011110011000110000111010121122221211111121222112222112211111121212121211121222121221122221212122111111111111111111111", "positions_angstrom": [[2.406, 9.923, 13.127], [1.394, 6.51, 7.736], [8.62, 4.161, 5.478], [10.268, 7.493, 11.24], [8.257, 10.079, 9.018], [5.277, 7.773, 5.95], [3.845, 8.242, 6.518], [9.301, 0.424, 6.917], [4.728, 8.484, 10.38], [4.896, 7.31, 9.229], [1.675, 0.043, 9.104], [8.517, 4.153, 8.606], [9.757, 8.275, 7.65], [2.667, 0.768, 8.067], [8.361, 9.816, 10.62], [6.712, 1.615, 11.327], [5.586, 0.442, 11.095], [6.628, 7.547, 6.804], [4.84, 5.957, 10.168], [1.887, 0.65, 12.22], [3.887, 2.436, 10.108], [0.885, 0.176, 17.215], [4.367, 3.67, 6.521], [5.61, 9.372, 11.43], [9.68, 9.025, 11.144], [9.241, 3.876, 12.218], [8.429, 5.044, 11.527], [2.721, 5.806, 14.288], [2.022, 5.938, 6.353], [6.277, 7.185, 8.371], [9.216, 6.458, 11.971], [3.202, 4.806, 6.387], [3.911, 0.792, 7.056], [8.727, 9.536, 7.568], [6.483, 2.512, 9.959], [3.847, 7.892, 8.122], [1.827, 6.748, 15.322], [3.892, 2.138, 6.098], [4.679, 3.568, 8.11], [0.535, 7.675, 8.456], [0.061, 2.708, 6.647], [6.802, 2.306, 12.737], [7.195, 4.681, 6.149], [7.486, 8.92, 6.736], [1.434, 8.998, 8.7], [0.747, 5.16, 5.636], [2.549, 8.224, 15.091], [3.81, 9.864, 6.276], [-0.006, 6.941, 9.767], [8.183, 0.798, 11.258], [7.159, 8.862, 11.2], [2.816, 1.975, 12.424], [7.202, 4.192, 7.687], [10.064, 4.243, 6.298], [6.892, 5.227, 11.953], [5.308, 5.411, 11.662], [5.148, 2.332, 9.039], [7.341, 6.294, 6.088], [0.371, 0.977, 8.903], [3.253, 3.186, 11.411], [2.066, 0.148, 10.654], [2.702, 7.331, 5.764], [9.688, 4.899, 7.749], [8.979, 2.593, 8.723], [5.714, 4.137, 5.671], [1.11, 7.551, 12.082], [4.561, 4.016, 12.066], [8.356, 4.981, 9.934], [9.943, 1.676, 7.771], [4.981, 6.438, 12.847], [5.21, 1.019, 8.052], [8.641, 9.868, 14.136], [9.815, 0.657, 24.289], [1.918, 7.04, 19.426], [9.852, 4.502, 20.612], [1.066, 3.05, 22.273], [2.818, 4.467, 22.754], [1.065, 1.804, 23.861], [8.071, 7.049, 23.864], [8.037, 8.234, 19.854], [6.318, 4.468, 22.754], [8.237, 3.402, 20.167], [3.32, 3.573, 16.022], [8.18, 9.799, 16.171], [1.738, 6.354, 16.845], [3.442, 2.328, 17.478], [6.311, 9.12, 20.54], [8.077, 8.298, 22.282], [7.903, 4.048, 18.253], [1.067, 5.578, 22.474], [9.818, 9.713, 22.767], [1.069, 8.299, 22.281], [1.138, 3.171, 20.144], [9.865, 7.336, 19.535], [9.821, 8.345, 24.244], [2.817, 8.347, 24.237], [8.067, 1.802, 23.859], [2.815, 3.1, 24.229], [-0.021, 9.907, 16.102], [7.499, 6.047, 16.942], [9.816, 3.098, 24.234], [4.566, 0.329, 22.47], [9.646, 9.642, 20.632], [4.676, 6.426, 19.699], [4.93, 3.457, 18.416], [2.723, 4.367, 20.665], [4.491, 8.357, 20.022], [0.494, 6.075, 18.367], [4.569, 5.582, 22.466], [5.917, 6.481, 15.563], [6.314, 3.098, 24.225], [0.77, 4.118, 18.384], [2.815, 9.715, 22.763], [6.667, 2.514, 17.384], [2.822, 5.904, 24.282], [6.472, 4.29, 20.683], [8.069, 0.325, 22.475], [7.219, 6.941, 18.639], [9.485, 5.693, 17.005], [8.265, 9.562, 18.27], [2.816, 0.659, 24.285], [8.198, 7.748, 15.918], [1.064, 0.327, 22.476], [4.564, 3.055, 22.271], [6.316, 9.716, 22.763], [8.049, 1.473, 16.218], [6.318, 5.905, 24.282], [4.378, 8.991, 18.221], [8.072, 3.05, 22.273], [8.069, 5.578, 22.47], [9.373, 0.545, 19.194], [4.614, 4.574, 20.045], [4.565, 1.805, 23.855], [4.57, 7.051, 23.861], [9.817, 5.903, 24.287], [9.818, 4.465, 22.759], [9.922, 2.027, 20.336], [1.068, 7.05, 23.865], [6.762, 4.041, 16.041], [6.32, 8.347, 24.234], [2.388, 2.061, 19.153], [4.568, 8.304, 22.278], [6.314, 0.658, 24.283], [1.038, 8.552, 20.182], [10.312, 3.28, 14.611], [2.827, 9.377, 20.667], [2.34, 0.628, 16.689], [-0.061, 1.438, 17.664], [6.324, 9.54, 15.539], [0.766, 9.842, 18.605], [0.701, 4.782, 13.21], [4.211, 9.671, 16.259], [2.052, 4.238, 11.417], [5.072, 1.309, 16.935], [5.158, 9.065, 12.924], [0.395, 6.801, 14.543], [8.905, 1.786, 13.57], [9.757, 3.437, 16.726], [6.82, 7.897, 14.13], [0.311, 9.151, 14.004], [7.662, 1.686, 19.091], [0.352, 0.826, 12.716], [4.814, 4.633, 14.809], [3.205, 7.822, 12.907]]}, "notes_on_the_results": {"known_limit": "Where our DFT code holds a lanthanide's 4f shell in the core, it uses pslibrary's PAW files with an added f projector. That projector was set by agreement with VASP, so a repeat in VASP isn't wholly independent. "}, "run_times": ["melt and quench of 2 cells with the learned potential PET-MAD, 64 runs (164 atoms): 1,916 to 7,999 s each on 4 vCPUs (AMD EPYC, Intel Xeon).", "r²SCAN relaxation in VASP, 128 runs (164 atoms): 861 to 7,116 s each on 16 vCPUs (AMD EPYC, Intel Xeon).", "HSE06 single point in VASP, 4 runs (164 atoms): 1,146 to 2,007 s each on 16 vCPUs (AMD EPYC)."]}